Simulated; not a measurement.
{"material": "amorphous SiO₂/largely crystalline HfO₂ with an oxide layer of 75% Gd and 25% Li", "family": "dipole layers between amorphous silica and largely crystalline hafnia", "design": {"dopant": "Gd", "codopant": "Li", "share": 25}, "added_cations_1e14_per_cm2": {"Gd": 5.44, "Li": 1.81}, "method": "Learned potentials made this structure. NEP89 quenched the two films, and PET-MAD relaxed them, and then, with every mass set to 25 u, melted the middle of the stack at 5000 K, held it at 3200 K for 4.5 ps, cooled it to 1400 K in 9 ps and then to 100 K, and relaxed it. r²SCAN in VASP at 420 eV (PAW, Γ point, dipole correction) then relaxed it for up to 12 steps, towards 0.12 eV/Å. Atoms tagged 0 stayed where the potentials put them, and those tagged 2 moved as one body. A threshold shift is the vacuum step of a blank, which is the same stack with a layer of HfO₂, less this stack's. The learned potential is poor for open 4f shells, so it melted Y in place of Gd, and only the DFT relaxation tells the two apart. There Gd is trivalent, with its 4f electrons held in the core, so their levels are left out of the gap. Our DFT code has no PAW file of Eu, Gd or Yb with 4f in the core, so VASP calculated these cells. The undoped ones are our DFT code's.", "check_against_measurements": "This method missed its check: for six elements, differences between mean shifts were 0.32 V off, where 0.25 was allowed and predicting no change gives 0.44. That supports a large change's direction, and not its size. The other quantities are unchecked. Measured with Gd alone, in other stacks: about −0.35 V from a cap of unknown dose, though +0.11 V without the gate's silicon overlayer (Caraveo-Frescas et al., Applied Physics Letters, 2012). No measured shift was compared for Li.", "limits": "There is no silicon channel, gate metal or fixed charge, and the layer was put at the interface by hand. The potentials have no explicit long-range electrostatics. PET-MAD's energies favour large dipoles more than r²SCAN's do, so it probably exaggerates differences between layers. The slab's free faces can set its gap. The melt's height is fixed by an assumed volume for each oxide, which the added thickness mostly repeats.", "note": "This is one small glass. Its step scatters from glass to glass by 0.6 to 1.2 V, depending on the layer, so only the mean of many is a prediction. A state's shares are of its weight inside VASP's PAW spheres, and another division would give other shares.", "zero_of_the_shifts": "The blank only adds HfO₂ to HfO₂, which should shift nothing, yet its vacuum step lies 0.26 ± 0.05 V from that of the stack with no layer, for an unknown cause. So the zero of these shifts is unsure by about that much, and those from the blank were mostly more negative than the measured ones.", "threshold_shift_of_all_cells_V": {"mean": -0.629, "standard_error": 0.085, "cells": 126, "mean_from_the_stack_with_no_layer": -0.366}, "r2SCAN": {"vacuum_step_hafnia_less_silica_eV": -3.311, "slab_gap_eV": 1.552, "highest_filled_state_shares": {"O": 0.98, "Si": 0.01, "Hf": 0.0, "Gd": 0.0, "Li": 0.01}, "lowest_empty_state_shares": {"O": 0.15, "Si": 0.0, "Hf": 0.85, "Gd": 0.0, "Li": 0.0}, "threshold_shift_V": 1.631, "largest_force_left_eV_per_angstrom": 0.847, "dopants": {"Gd": {"effective_coordination_number": 5.12, "oxygen_bond_angstrom": 2.274, "share_of_its_oxygens_on_Si": 0.44, "share_of_its_oxygens_on_Hf": 0.72}, "Li": {"effective_coordination_number": 3.3, "oxygen_bond_angstrom": 1.927, "share_of_its_oxygens_on_Si": 0.38, "share_of_its_oxygens_on_Hf": 0.88}}, "Si_O_Si_bridges": 40, "oxygens_on_one_Si": 16, "O_O_bonds": 0}, "structure_from_the_learned_potentials": {"cell_angstrom": [10.5, 10.5, 29.0], "elements": "O O Si O O Si O Si Si O O O Si O O O O O O O O O O Si O O O O O Si Si O Si Si O O O O Si O O O O Si Si O Si Si Si O O Si Si O Si O O O Si O O O Si O Si O O Si O O O Si O O Hf O O O Hf O Hf O O O O O O Hf O O Hf O O O O O Hf O Hf O Hf O Hf O Hf Hf O Hf Hf Hf O Hf O O Hf O O Hf O Hf O Hf O O O O O O O O Hf Hf O Hf O O O O Hf O Hf O O O O O Gd O O O O Gd Gd Gd O O O Gd Li O Li Gd", "tags": "101110010000011110111100011001100101111000100010100000101101001000011010121221211211122112111121122211222212222121212122112212211112111222211212111111111111111111", "positions_angstrom": [[6.849, 7.368, 11.534], [4.267, 9.809, 8.888], [10.479, 8.663, 14.937], [6.336, 8.47, 13.949], [7.036, 10.48, 15.878], [1.011, 0.326, 6.841], [6.202, 9.382, 6.968], [6.744, 0.099, 11.748], [4.406, 6.244, 7.31], [1.91, 1.123, 5.74], [3.037, 5.492, 7.701], [6.726, 3.792, 5.28], [10.164, 8.204, 6.728], [1.081, 6.388, 10.212], [2.829, 10.142, 13.006], [2.879, 2.472, 12.725], [8.332, 3.146, 11.862], [7.624, 4.59, 7.698], [9.441, 7.511, 15.309], [9.386, 3.9, 16.274], [0.087, 4.221, 11.375], [1.207, 8.227, 13.947], [8.337, 10.475, 7.959], [10.288, 6.881, 9.27], [7.386, 8.302, 9.007], [1.878, 3.968, 9.457], [5.9, 3.556, 12.562], [5.408, 3.419, 7.562], [9.9, 5.67, 8.264], [2.371, 0.984, 12.172], [5.708, 8.12, 12.441], [10.489, 1.35, 7.547], [3.357, 1.663, 6.266], [1.402, 4.846, 10.712], [8.288, 2.269, 6.627], [4.714, 10.355, 14.959], [2.504, 5.044, 11.928], [6.912, 0.454, 13.351], [7.872, 8.176, 10.539], [9.252, 4.658, 5.776], [2.946, 2.609, 7.548], [0.332, 9.541, 6.115], [5.467, 9.574, 11.721], [2.288, 4.052, 7.876], [7.985, 3.82, 6.308], [8.599, 2.178, 9.262], [6.796, 3.016, 11.338], [4.647, 9.438, 7.347], [2.748, 10.085, 9.467], [0.233, 6.815, 6.094], [1.908, 10.267, 8.065], [6.268, 4.406, 8.552], [8.918, 1.454, 7.865], [4.84, 5.424, 5.944], [0.144, 0.861, 13.977], [10.433, 8.205, 8.343], [3.627, 4.618, 14.366], [6.434, 3.939, 10.057], [7.622, 9.087, 7.622], [9.239, 7.288, 10.462], [4.16, 0.255, 6.494], [5.475, 5.844, 8.518], [6.268, 10.008, 14.528], [4.175, 7.852, 7.1], [10.364, 5.351, 6.732], [8.543, 8.26, 6.569], [1.026, 4.237, 6.875], [2.558, 3.996, 13.271], [4.38, 7.273, 12.597], [4.233, 2.712, 5.35], [6.442, 1.46, 10.985], [5.255, 3.833, 5.966], [4.6, 5.485, 17.683], [6.667, 0.696, 23.659], [7.495, 1.851, 19.788], [6.67, 4.195, 23.669], [1.416, 0.694, 23.66], [5.894, 0.775, 20.145], [2.712, 9.436, 23.291], [8.356, 5.038, 14.112], [8.556, 5.935, 19.773], [9.438, 2.443, 21.9], [3.265, 0.9, 19.994], [2.634, 4.717, 19.835], [4.394, 2.75, 17.849], [9.109, 7.695, 23.712], [6.716, 5.942, 21.708], [6.086, 3.986, 17.681], [6.268, 3.121, 15.782], [6.712, 9.445, 21.702], [4.248, 5.966, 19.579], [6.881, 5.554, 16.475], [2.695, 7.206, 18.958], [5.132, 7.738, 20.145], [6.716, 2.452, 21.706], [2.245, 8.825, 10.305], [10.464, 3.633, 17.949], [1.464, 5.94, 21.708], [2.714, 2.439, 23.293], [6.668, 7.696, 23.661], [1.138, 6.033, 19.332], [8.319, 0.074, 19.575], [7.964, 9.442, 23.286], [4.184, 9.438, 21.9], [0.05, 0.693, 22.186], [7.965, 2.441, 23.29], [2.978, 0.001, 17.041], [7.964, 5.942, 23.293], [2.713, 5.937, 23.295], [0.049, 7.692, 22.187], [3.858, 7.689, 23.718], [2.761, 9.58, 15.107], [3.862, 4.188, 23.72], [6.925, 2.007, 17.923], [5.298, 7.69, 22.19], [7.7, 7.605, 19.301], [4.187, 5.94, 21.907], [6.651, 9.28, 19.582], [1.416, 7.689, 23.663], [0.053, 4.193, 22.19], [0.731, 1.056, 12.471], [9.656, 3.854, 13.184], [9.109, 0.69, 23.711], [9.436, 9.444, 21.894], [5.128, 4.137, 20.023], [3.857, 0.684, 23.713], [1.467, 2.449, 21.706], [1.605, 2.442, 18.256], [10.323, 7.365, 20.103], [0.791, 9.201, 16.251], [1.007, 0.556, 17.356], [5.303, 4.192, 22.194], [9.549, 2.061, 14.17], [3.279, 2.738, 19.493], [0.952, 9.978, 18.934], [4.189, 2.442, 21.906], [1.462, 9.44, 21.704], [9.112, 4.19, 23.714], [5.298, 0.69, 22.188], [5.246, 9.564, 18.26], [8.751, 5.796, 16.059], [1.42, 4.192, 23.668], [9.78, 1.685, 17.49], [9.437, 5.942, 21.904], [1.315, 0.917, 15.106], [7.993, 9.688, 11.182], [2.99, 5.841, 16.199], [7.675, 4.148, 19.149], [10.345, 4.386, 19.953], [3.32, 7.804, 15.637], [9.775, 9.994, 14.254], [5.098, 0.792, 16.996], [5.995, 4.668, 14.251], [3.099, 9.447, 19.301], [1.072, 4.139, 13.923], [1.343, 5.094, 17.471], [9.535, 5.873, 18.027], [2.372, 7.803, 12.077], [9.83, 9.204, 19.496], [2.678, 0.838, 10.571], [9.58, 2.951, 10.399], [8.176, 1.886, 15.954]]}, "structure_after_r2SCAN": {"cell_angstrom": [10.5, 10.5, 29.0], "elements": "O O Si O O Si O Si Si O O O Si O O O O O O O O O O Si O O O O O Si Si O Si Si O O O O Si O O O O Si Si O Si Si Si O O Si Si O Si O O O Si O O O Si O Si O O Si O O O Si O O Hf O O O Hf O Hf O O O O O O Hf O O Hf O O O O O Hf O Hf O Hf O Hf O Hf Hf O Hf Hf Hf O Hf O O Hf O O Hf O Hf O Hf O O O O O O O O Hf Hf O Hf O O O O Hf O Hf O O O O O Gd O O O O Gd Gd Gd O O O Gd Li O Li Gd", "tags": "101110010000011110111100011001100101111000100010100000101101001000011010121221211211122112111121122211222212222121212122112212211112111222211212111111111111111111", "positions_angstrom": [[6.852, 7.207, 11.435], [4.267, 9.809, 8.888], [10.038, 8.68, 14.63], [6.098, 8.195, 13.824], [6.717, 10.113, 15.823], [1.011, 0.326, 6.841], [6.202, 9.382, 6.968], [6.619, -0.059, 11.727], [4.406, 6.244, 7.31], [1.91, 1.123, 5.74], [3.037, 5.492, 7.701], [6.726, 3.792, 5.28], [10.164, 8.204, 6.728], [1.047, 6.335, 10.217], [2.712, 10.049, 12.849], [2.607, 2.329, 12.631], [8.213, 3.068, 11.903], [7.624, 4.59, 7.698], [8.945, 7.585, 14.948], [9.346, 3.934, 15.502], [-0.013, 4.143, 11.369], [0.733, 8.386, 13.577], [8.337, 10.475, 7.959], [10.288, 6.881, 9.27], [7.386, 8.302, 9.007], [1.796, 3.902, 9.418], [5.681, 3.33, 12.388], [5.408, 3.419, 7.562], [9.9, 5.67, 8.264], [2.207, 0.854, 12.009], [5.617, 7.884, 12.252], [10.489, 1.35, 7.547], [3.357, 1.663, 6.266], [1.278, 4.758, 10.648], [8.288, 2.269, 6.627], [4.403, 10.039, 14.857], [2.432, 4.915, 11.806], [6.618, 0.258, 13.372], [7.869, 8.105, 10.522], [9.252, 4.658, 5.776], [2.946, 2.609, 7.548], [0.332, 9.541, 6.115], [5.373, 9.373, 11.608], [2.288, 4.052, 7.876], [7.985, 3.82, 6.308], [8.599, 2.178, 9.262], [6.738, 2.876, 11.253], [4.647, 9.438, 7.347], [2.74, 10.017, 9.43], [0.233, 6.815, 6.094], [1.908, 10.267, 8.065], [6.268, 4.406, 8.552], [8.918, 1.454, 7.865], [4.84, 5.424, 5.944], [-0.088, 0.768, 13.668], [10.433, 8.205, 8.343], [3.585, 4.398, 14.108], [6.424, 3.869, 10.026], [7.622, 9.087, 7.622], [9.257, 7.274, 10.47], [4.16, 0.255, 6.494], [5.475, 5.844, 8.518], [5.946, 9.682, 14.469], [4.175, 7.852, 7.1], [10.364, 5.351, 6.732], [8.543, 8.26, 6.569], [1.026, 4.237, 6.875], [2.426, 3.866, 13.107], [4.388, 6.887, 12.326], [4.233, 2.712, 5.35], [6.431, 1.296, 10.931], [5.255, 3.833, 5.966], [4.408, 5.258, 17.058], [6.734, 0.388, 23.014], [7.489, 1.543, 19.047], [6.738, 3.887, 23.024], [1.483, 0.385, 23.014], [5.889, 0.442, 19.509], [2.779, 9.128, 22.645], [8.124, 5.257, 13.683], [8.531, 5.685, 19.253], [9.505, 2.135, 21.255], [3.387, 0.69, 19.149], [2.698, 4.44, 19.319], [4.076, 2.648, 17.299], [9.176, 7.387, 23.066], [6.783, 5.634, 21.062], [5.905, 3.787, 17.132], [6.197, 3.155, 15.248], [6.779, 9.137, 21.057], [4.237, 5.724, 18.948], [6.757, 5.476, 16.261], [2.635, 6.922, 18.408], [5.28, 7.316, 19.566], [6.784, 2.144, 21.06], [2.236, 8.758, 10.276], [10.037, 3.5, 17.338], [1.531, 5.631, 21.062], [2.781, 2.131, 22.648], [6.735, 7.388, 23.015], [1.13, 5.684, 18.806], [8.182, -0.261, 18.782], [8.031, 9.134, 22.64], [4.251, 9.13, 21.255], [0.117, 0.385, 21.54], [8.032, 2.133, 22.644], [2.507, -0.284, 16.777], [8.032, 5.634, 22.647], [2.78, 5.629, 22.65], [0.116, 7.384, 21.541], [3.925, 7.381, 23.072], [2.405, 9.454, 14.827], [3.929, 3.88, 23.074], [6.607, 1.822, 17.357], [5.366, 7.382, 21.544], [7.784, 7.396, 18.792], [4.254, 5.632, 21.261], [6.524, 8.961, 18.929], [1.483, 7.381, 23.017], [0.12, 3.885, 21.545], [0.545, 0.813, 12.173], [9.516, 3.938, 13.161], [9.176, 0.382, 23.065], [9.503, 9.135, 21.249], [5.355, 4.058, 19.35], [3.924, 0.376, 23.068], [1.534, 2.141, 21.061], [1.177, 2.206, 17.745], [10.362, 7.096, 19.504], [0.313, 9.051, 16.028], [0.532, 0.366, 17.041], [5.37, 3.884, 21.548], [9.465, 2.042, 13.862], [2.841, 2.508, 18.795], [0.53, 10.116, 18.826], [4.256, 2.134, 21.261], [1.53, 9.132, 21.058], [9.179, 3.882, 23.068], [5.365, 0.382, 21.542], [4.86, 9.091, 17.908], [8.515, 5.806, 15.637], [1.487, 3.884, 23.022], [9.329, 1.583, 16.962], [9.504, 5.634, 21.258], [1.066, 0.716, 14.809], [7.935, 9.565, 11.283], [2.688, 5.615, 15.689], [7.907, 3.757, 18.466], [10.336, 4.147, 19.425], [2.826, 7.58, 14.885], [9.337, 10.088, 14.095], [4.716, 0.493, 16.946], [5.797, 4.855, 13.756], [2.657, 9.174, 18.936], [1.024, 4.214, 13.874], [1.194, 4.754, 17.034], [9.438, 5.64, 17.494], [2.299, 7.653, 12.025], [9.544, 8.853, 19.01], [2.647, 0.806, 10.46], [9.611, 2.516, 10.602], [7.734, 1.566, 15.265]]}, "run_times": ["melt and quench of 2 cells with the learned potential PET-MAD, 64 runs (162 atoms): 2,185 to 7,418 s each on 4 vCPUs (AMD EPYC, Intel Xeon).", "r²SCAN relaxation in VASP, 126 runs (162 atoms): 1,263 to 5,955 s each on 16 vCPUs (AMD EPYC, Intel Xeon).", "HSE06 single point in VASP, 4 runs (162 atoms): 1,555 to 2,656 s each on 16 vCPUs (AMD EPYC)."]}